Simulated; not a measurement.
{"formula": "Pb3ZrTi2O9", "space_group": "Cm", "property": "surface energy and band edges", "of": {"face": "(1 1 -1)", "terminations": ["O, with Ti at 0.25 Å and O at 0.72 Å beneath it as cut", "O, with Pb at 0.38 Å beneath it as cut"]}, "method": {"name": "r²SCAN on a slab", "program": "dft"}, "notes": ["The cut isn't flat, but goes round some atoms.", "The slab's two sides differ, so its energy and stress are their means, and any pair of numbers is in the order of the terminations.", "The slab is bare and stoichiometric. A learned potential (PET-OMat) chose its cut.", "The values leave out spin–orbit coupling.", "The remaining notes are on the crystal's structure and ground state.", "The gap in r²SCAN is typically 20 to 30% too narrow, by our tests."], "caution": "Some of these results are doubtful; see the notes after them.", "values": {"mean_surface_energy_J_per_m2": null, "ionisation_energy_eV": null, "electron_affinity_eV": null}, "structure": {"cell": {"a": 10.276, "b": 5.604, "c": 7.035, "beta": 94.12}, "sites": [["Pb", "2a", 0, 0, 0], ["Pb", "2a", 0.3231, 0, 0.6337], ["Pb", "2a", 0.6577, 0, 0.3081], ["Zr", "2a", 0.6818, 0, 0.8039], ["Ti", "2a", 0.0066, 0, 0.4733], ["Ti", "2a", 0.3522, 0, 0.1323], ["O", "2a", 0.2168, 0, 0.275], ["O", "2a", 0.5385, 0, 0.9697], ["O", "2a", 0.8699, 0, 0.6121], ["O", "4b", 0.1232, 0.2377, 0.6052], ["O", "4b", 0.2997, 0.2449, 0.9496], ["O", "4b", 0.4615, 0.2527, 0.2828]], "relaxed_in": "r²SCAN", "starting_structure": "a calculated one from the Alexandria database", "slab": {"atoms": 75, "thickness_A": 20.5, "surface_cell": {"a": 5.85, "b": 8.86, "gamma": 72.1}}}, "ground_state": {"method": "r²SCAN", "program": "dft", "energy_above_hull_meV_per_atom": 20, "magnetic_order": "none"}, "notes_on_the_results": {"notes": ["As cut, the slab has an electric field inside, from a polar cut or from charge that passes between its sides, and it wasn't relaxed. Another termination of this face needn't have one. Such a field tilts a slab's levels, and makes its energy depend on its thickness. So its figures are unreliable, and none is given as a value.", "The cut breaks 16.2 Pb–O (2.44 to 2.88 Å), 8.1 Ti–O (1.93 to 2.30 Å) and 2.0 Zr–O (2.44 Å) bonds per nm², besides 2.0 Pb–O (2.95 Å) contacts, for the two new faces together."], "on_the_method": {"known_error": "None applies, since it gives no value."}}, "run_times": {"this_property": ["The learned potential PET-OMat, first guess at the structure, which DFT may not use (15 atoms): 15 s on 4 vCPUs (AMD EPYC).", "The learned potential PET-OMat, screening and relaxations of candidate slabs, 6 runs (at most 128 atoms): from 88 s (1 face) to 15 min (13 faces) on 16 vCPUs (AMD EPYC), summing to 36 min.", "r²SCAN single point, 24 runs: from 13 s (30 atoms, 36 k-points) to 11 min (150 atoms, 35 k-points, cell with vacuum) on 16 vCPUs (AMD EPYC), summing to 60 min.", "r²SCAN single point, 5 runs (15 atoms): from 15 s (81 k-points) to 24 s (72 k-points) on 4 vCPUs (AMD EPYC), summing to 1.7 min.", "r²SCAN single point (180 atoms, 30 k-points, cell with vacuum): 9.9 min on 32 vCPUs (AMD EPYC).", "r²SCAN single point with band energies, 2 runs (15 atoms, bands at 1 k-point): 12 s (36 k-points) and 14 s (48 k-points) on 4 vCPUs (AMD EPYC).", "HSE06 single point with band energies (15 atoms, 48 k-points, bands at 4 k-points): 38 s on 16 vCPUs (AMD EPYC).", "Together these used 31 vCPU-hours.", "These runs were for 9 cuts of its faces together."]}}